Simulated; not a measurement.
{"formula": "K2PdCl6", "space_group": "Fm-3m", "property": "orbital make-up of the electronic states", "method": {"name": "r²SCAN, with Löwdin's projections of the states", "program": "our DFT code", "known_error": "In our tests on 61 crystals, our DFT code and VASP agreed within 0.05 eV on a centre and 1 point on a share nine times in ten, but another choice of orbitals often changes a share by 10 to 60% of itself, and typically moves a centre by 0.1 eV, or by 0.3 for an early metal's d and 0.7 for a metal's p."}, "notes": ["Our DFT code projects the states on free atoms' orbitals, made orthogonal by Löwdin's method, and our own script averages over energy, so counts and shares are approximate.", "A shell's centre is the mean energy of the middle 80% of its filled states, over all its element's atoms, and its marks are the means around their 10% and 90% points. Its count includes its share of the bonds, so a formally empty shell has one too.", "Energies are from the valence-band top, and states are counted down to −12 eV, or −17 for K 3p and Cl 3p. A shell may have gaps between its marks, so its centre is a mean and needn't be a level. Weight in a distant band can pull a mark far out, and the centre too.", "The shares of the highest filled and the lowest empty state are means over any states that are degenerate with them. Those within 0.3 eV can differ, since a flatter band nearby can outweigh that state.", "The rest of the states lies in shells that aren't named, such as most elements' outer s, or in no orbital, as between the atoms. Most metals' empty p shells aren't projected on, so their neighbours' counts and shares take in part of that weight.", "The remaining notes are on the crystal's structure and ground state.", "In our tests on compounds of Rh, Ir, Pd, Pt or Au with oxygen or a halogen, the gap in r²SCAN was typically 30 to 50% narrower than HSE06's, which may itself be too wide."], "structure": {"cell": {"a": 9.758}, "sites": [["K", "8c", 0.25, 0.25, 0.25], ["Pd", "4a", 0, 0, 0], ["Cl", "24e", 0.2385, 0, 0]], "relaxed_in": "r²SCAN", "starting_structure": "a measured one from the Crystallography Open Database"}, "values": {"filled_shells": {"K 3p": {"electrons_per_atom": 6.0, "centre_eV": -11.47, "lower_mark_eV": -11.5, "upper_mark_eV": -11.4}, "Pd 4d": {"electrons_per_atom": 8.2, "centre_eV": -3.43, "lower_mark_eV": -4.6, "upper_mark_eV": -0.6}, "Cl 3p": {"electrons_per_atom": 5.4, "centre_eV": -1.46, "lower_mark_eV": -3.9, "upper_mark_eV": -0.3}}, "shares_within_0.3_eV_of_the_valence_band_top_percent": {"Cl 3p": 99, "Pd 4d": 1}, "shares_within_0.3_eV_of_the_conduction_band_bottom_percent": {"Cl 3p": 58, "Pd 4d": 37, "the rest": 6}, "shares_of_the_highest_filled_state_percent": {"Cl 3p": 100}, "shares_of_the_lowest_empty_state_percent": {"Cl 3p": 55, "Pd 4d": 39, "the rest": 6}}, "ground_state": {"method": "r²SCAN", "program": "our DFT code", "energy_above_hull_meV_per_atom": 0, "magnetic_order": "none"}, "notes_on_the_results": {"notes": ["The highest energy at which K 3p holds most of the states is −11.41 eV, and the next band begins 6.60 eV above that."]}, "run_times": {"this_property": ["Our DFT code, r²SCAN single point with density of states (9 atoms, 5×5×5 k-mesh, 10×10×10 k-mesh for the density of states): 6 s on 16 vCPUs (AMD EPYC)."]}}